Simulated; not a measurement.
{"formula": "LaNiPtGa2", "space_group": "P4/nmm", "property": "optical response and colour of a metal", "method": {"name": "r²SCAN", "program": "dft", "known_error": "In our tests on 21 metals, its reflectance near 633 nm missed the measured one by 4 percentage points in the median, but by 19 to 28 in copper, TiN and AuAl₂, and in an earlier test by 38 in VN."}, "notes": ["The spectrum is that of independent particles, without local fields or spin–orbit coupling. The free electrons' damping isn't calculated, but taken as 0.1 eV. The transitions between bands are smeared by 0.1 eV, and their lifetimes, which would smooth peaks and dips, are left out.", "A reflectance is a flat surface's at normal incidence, and the colour is that of its mirror reflection in daylight. They and ε are means over polarisations. The film is free-standing and has that mean ε, and the sunlight is AM1.5G. The sphere is far smaller than the wavelength, and a value for a range is a mean over photon energy.", "r²SCAN misplaces the f levels of La, so the transitions from or to them are unreliable.", "The lowest plasmon is taken as the first energy at which ε₁ rises through zero with an ε₂ under 2, or under 5 if that zero is sharp. The strongest peak of energy loss can lie far higher. Over 8 eV ε₁ often grazes zero, so the plasmon can be many eV wide, and another zero could have counted. Its energy hasn't been tested against measurement."], "structure": {"origin_choice": 2, "cell": {"a": 4.348, "c": 9.801}, "sites": [["La", "2c", 0.25, 0.25, 0.2393], ["Ni", "2a", 0.75, 0.25, 0], ["Pt", "2c", 0.25, 0.25, 0.6375], ["Ga", "2b", 0.75, 0.25, 0.5], ["Ga", "2c", 0.25, 0.25, 0.8949]], "relaxed_in": "r²SCAN", "starting_structure": "a calculated one from the Open Quantum Materials Database"}, "values": {"unscreened_plasma_energy_of_free_electrons_eV": 4.24, "least_unscreened_plasma_energy_over_polarisations_eV": 2.66, "polarisation_of_plasmon_and_onset": "across c", "lowest_plasmon_eV": 13.45, "interband_onset_eV": null, "reflectance_percent": {"450 nm": 49, "550 nm": 53, "633 nm": 59, "650 nm": 60}, "permittivity_at_633_nm": {"ε1": -6.6, "ε2": 16}, "interband_ε2": {"0.5 eV": 77, "0.75 eV": 52, "1 eV": 41, "1.25 eV": 24, "1.5 eV": 18, "2 eV": 15, "3 eV": 9.2, "5 eV": 6.8}, "plasmonic_quality_−ε1/ε2_at_633_nm": 0.41, "colour_CIELAB": {"L*": 78, "a*": 3, "b*": 5, "C*": 6}, "sunlight_absorbed_by_an_opaque_piece_percent": 38, "daylight_through_a_10_nm_film_percent": 32, "width_of_hyperbolic_range_eV": 0.0, "absorption_of_a_small_sphere_in_water_um2_per_um3": {"400 to 700 nm": 22, "700 to 1350 nm": 5.7}, "mean_interband_ε2_from_800_to_2500_nm": 40}, "ground_state": {"method": "r²SCAN", "program": "dft", "energy_above_hull_meV_per_atom": 8, "magnetic_order": "none"}, "notes_on_the_results": {"notes": ["The free electrons' plasma energy is 4.24 eV (4.8 across c and 2.7 along c). The plasmon is given for light polarised across c, where the crystal conducts best. That polarisation's ε₁ first rises through zero at 3.19 eV, but with an ε₂ of 8.0 that is too damped to count as a plasmon. The lowest zero that is sharp, or has little loss, is the plasmon at 13.45 eV.", "For light polarised across c, the ε₂ of the transitions between bands is already over 1 at 0.3 eV, the lowest energy that is looked at, so no onset is given. A clear window, in which it stays under 1 just above the plasmon, is looked for only where the plasmon lies under 5 eV.", "At 633 nm, depending on the polarisation, it reflects 61% across c and 57% along c, a contrast of 4 points.", "The absorption of a small sphere of it in water has no strong, clear peak between 0.5 and 5 eV, but rises to 70 μm² per μm³ by 5 eV. The sphere's plasmon needs ε₁ near −3.5 and a small ε₂.", "From 5.60 eV to 6.38 eV, ε₁ is negative for one polarisation and positive for another, and that is the widest of several such stretches. But to count as hyperbolic it has to be larger in size than ε₂ in both, and no such range is 0.05 eV wide. Within that stretch it comes nearest at 5.84 eV, where ε is 0.56 + 5.7i across c and −1.4 + 5.3i along c."]}, "run_times": {"this_property": ["r²SCAN single point with independent-particle optics (10 atoms, 294 k-points, 147-point k-mesh for the optics, 177 bands, k·p interpolation between the k-points): 2.0 min on 4 vCPUs (AMD EPYC)."]}}